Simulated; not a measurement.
{"step": "SiI* + H* → HI* + Si*", "face": "Ti₅Si₃(0001)", "about": "Part of a network of reactions for the thermal atomic layer deposition of Ti5Si3 on itself. The slab was cut from the crystal at rev-vdW-DF2's lattice (a = 7.444, c = 5.105 Å), and is 7.7 Å thick, with its lowest 53% of atoms held and Si and Ti outermost. In rev-vdW-DF2 it had the lowest surface energy of 13 endings of 3 low-index faces that aren't polar, each in its smallest cell, at chemical potentials midway between those of the film's equilibria with its two neighbouring solids. It's a magnet in rev-vdW-DF2, with up to 0.3 μB on an atom, and the learned potentials that proposed its structures take no spin. In rev-vdW-DF2's tests of this slab with Cl, CO and an adatom, a finer k-mesh than the energies' moved an energy of adsorption by up to 0.005 eV (0.2%), and more held layers by 0.08 eV (3.8%), where the percentages are of those energies' mean size. The moments lie in the slab's held underside, and the calculated crystal has none. They vary by a few μB a cell with the method and the k-mesh, at little cost in energy. r²SCAN+rVV10 would make the clean slab a stronger magnet, and 10 meV an atom lower than without spin, but that state isn't used.", "method": "Plane-wave PAW DFT in our DFT code. rev-vdW-DF2 made the structures and vibrations, from starts that learned potentials proposed, and r²SCAN+rVV10, optB88-vdW and RPBE are single points on those structures. optB88-vdW is close kin to rev-vdW-DF2, so their agreement shows little, and RPBE has no dispersion, so it binds large fragments too weakly. A star marks what is adsorbed. Each fragment is alone in its cell on a clean face, where a film that grows is crowded and rough. Energies are electronic, with no zero-point energy unless they say so. The slab is Ti54Si36, with its lowest 48 atoms held, in a cell of 1.44 nm² by 25 Å, with a dipole correction. Its k-mesh is 2×2 shifted for structures and 3×3 shifted for energies, which are extrapolated from a Gaussian smearing of 0.2 eV. Each energy had a search for lower electronic states. rev-vdW-DF2's also tested for a magnet, and the other methods have spin only where it found one. Wavenumbers are with the slab held still, so by the reduced mass the stretch of a bond to one of its atoms is too low, by up to about half where that atom is much the lighter. Reactants and products are each at their lowest found, and apart, from runs that aren't among those timed here. Atoms count as bonded within 1.22 times the sum of their covalent radii plus 0.1 Å, and hollows of different stacking aren't told apart.", "search": "The learned potential PET-MAD began 36 scans and 80 guesses with the bonds half made, and refined the lowest. DFT tried 1 of the lowest paths, and a lower one may exist. Moves between sites and conformers are taken to be faster than the step. One calculator jumped between all these structures, which is the likely cause of any warning on its trajectory's energy.", "known_errors": ["Against 15 barriers of small molecules on Ru, Rh, Ir and NiAl, derived from measurements (three are those of functionals that match molecular beams, one of them RPBE), the mean absolute error was 0.41 eV (46% of the mean size) in rev-vdW-DF2, 0.50 (55%) in r²SCAN+rVV10, 0.35 (39%) in optB88-vdW and 0.16 (18%) in RPBE. On average rev-vdW-DF2 put the 7 from the gas 0.56 eV (77%) too low, the 5 splittings on the surface 0.29 eV (31%) too low and the 3 recombinations 0.28 eV (22%) too high. In rev-vdW-DF2, 29 differences between them of over 0.2 eV (0.87 on average) were 58% off, and 86% had the right sign. So rev-vdW-DF2 missed our pass mark (0.2 eV and 25%, with differences under 50% off and 85% right in sign). RPBE met it. Trends between faces are barely tested. No measured case had a halogen, a precursor or a large ligand, or was on Mo or a silicide.", "A random 162 steps were searched again on PET-MAD alone, about three times as hard and from another seed. In rev-vdW-DF2 its top was over 0.1 eV lower (about 14% of a typical barrier) in 24, and that much higher in 11. Only 10 of the lower ones were converged saddles that lead to the products, and those were at most 0.5 eV lower.", "As a test of the program alone, VASP made r²SCAN+rVV10 single points on the same structures for 1099 steps of smaller fragments without spin. Its barriers differed from our DFT code's by a mean 0.004 eV (0.6% of their mean size), and by at most 0.03."], "outcome": "On the lowest proposed path DFT couldn't converge this step's saddle, so the barrier is only an estimate, which may be too high or too low. The top is no stationary point: DFT relaxed it with its reacting coordinates held where PET-MAD's path was highest, and with springs on any other bond within the adsorbate that was about to part. Its distances from the slab were held too, as a first relaxation slid away from that point or was otherwise unsound. ", "reaction_energy_eV": {"rev-vdW-DF2": 2.05, "r²SCAN+rVV10": 2.18, "optB88-vdW": 2.07, "RPBE": 2.1, "range": "0.13 eV, 6% of their mean size (0.13 eV without RPBE)", "signs": "agree"}, "in_rev-vdW-DF2": {"apart": {"SiI*": "Si to 1 Si and 3 Ti; I to 1 Ti", "H*": "H to 3 Ti", "HI*": "I to 2 Ti", "Si*": "Si to 1 Si and 3 Ti"}, "at_the_top": {"bonds_to_the_slab_Å": {"Si1–Si(s)": [2.42], "Si1–Ti(s)": [2.44, 2.44, 3.13], "I2–Ti(s)": [3.12]}, "own_bonds_Å": {"I2–H3": 1.67}, "bader_charge_e": -0.82, "bader_charges_e": {"Si1": -0.71, "I2": -0.06, "H3": -0.05}, "work_function_eV": {"clean": 4.54, "with_it": 4.62}, "d_band_centre_of_the_bonded_atoms_when_clean_eV": 0.95, "moment_of_the_cell_μB": {"clean": 2.07, "with_it": 1.2}, "largest_move_of_a_slab_atom_Å": 0.39, "wavenumbers_cm-1": "216i 71i 24 52 85 152 258 307 1649", "structure_Å": "Si1 0.00 0.00 1.57; I2 0.00 -4.18 2.98; H3 0.00 -5.50 1.96; Ti(s) 0.00 -2.80 0.18; Ti(s) -1.72 -0.12 -0.16; Ti(s) 1.72 -0.12 -0.16; Si(s) 0.00 1.84 0.00"}}, "doubts": ["Some of these results are doubtful; see the notes after them."], "notes_on_the_results": {"doubts": ["SiI* has no spin in r²SCAN+rVV10, which would make the slab a stronger magnet. Its energy includes rev-vdW-DF2's change with spin less the clean slab's, of -0.01 eV.", "SiI* had the program's warning on its electronic state: unconfirmed state.", "H* has no spin in r²SCAN+rVV10, which would make the slab a stronger magnet. Its energy includes rev-vdW-DF2's change with spin less the clean slab's, of -0.03 eV.", "H* had the program's warning on its electronic state: changed order, unconfirmed state.", "HI* has no spin in r²SCAN+rVV10, which would make the slab a stronger magnet. Its energy includes rev-vdW-DF2's change with spin less the clean slab's, of -0.01 eV.", "HI* had the program's warning on its electronic state: unconfirmed state.", "Si* has no spin in r²SCAN+rVV10, which would make the slab a stronger magnet. Its energy includes rev-vdW-DF2's change with spin less the clean slab's, of -0.01 eV.", "Si* had the program's warning on its electronic state: unconfirmed state.", "The top has no spin in r²SCAN+rVV10, which would make the slab a stronger magnet. Its energy includes rev-vdW-DF2's change with spin less the clean slab's, of -0.02 eV.", "The top had the program's warning on its electronic state: unconfirmed state."]}, "run_times": ["a search for a fragment's poses with the learned potential PET-MAD (92 atoms): 153 s on 16 vCPUs (AMD EPYC).", "a search for a step's saddles with the learned potential PET-MAD (93 atoms): 2,604 s on 16 vCPUs (Intel Xeon).", "rev-vdW-DF2 search for a saddle and its ends in our DFT code, with the learned potential PET-MAD choosing the steps (93 atoms): 4,052 s on 16 vCPUs (Intel Xeon).", "rev-vdW-DF2 relaxation of a slab in our DFT code (90 atoms): 360 s on 16 vCPUs (AMD EPYC).", "rev-vdW-DF2 single point on a slab in our DFT code, with a search for lower electronic states, 5 runs (90 to 93 atoms): 38 to 9,352 s each on 16 vCPUs (AMD EPYC, Intel Xeon).", "r²SCAN+rVV10 single point on a slab in our DFT code, with a search for lower electronic states, 2 runs (90 to 93 atoms): 334 to 705 s each on 16 vCPUs (Intel Xeon).", "optB88-vdW single point on a slab in our DFT code, with a search for lower electronic states, 2 runs (90 to 93 atoms): 889 to 1,786 s each on 16 vCPUs (AMD EPYC).", "RPBE single point on a slab in our DFT code, with a search for lower electronic states, 2 runs (90 to 93 atoms): 967 to 1,175 s each on 16 vCPUs (AMD EPYC).", "rev-vdW-DF2 relaxation of a held top in our DFT code, with the learned potential PET-MAD choosing the steps (93 atoms): 458 s on 16 vCPUs (AMD EPYC).", "rev-vdW-DF2 force constants of an adsorbate by finite differences in our DFT code (93 atoms): 2,984 s on 16 vCPUs (Intel Xeon)."]}